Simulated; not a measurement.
{"formula": "Ba2Pt6InSi", "space_group": "C2/m", "property": "electric field gradients and quadrupole couplings", "method": {"name": "r²SCAN", "program": "dft", "known_error": "These runs use's own PAW data, which differ from the ground state's."}, "notes": ["The gradients are for atoms at rest. Vzz is the tensor's principal value of largest size. A coupling is the size of eQVzz/h, for the isotope's tabulated quadrupole moment Q (Stone, IAEA, INDC(NDS)-0833, 2021). A site's number counts its element's sites in the structure's order.", "Spin–orbit coupling is left out, which can move the gradients at and beside Pt and In. In our tests it moved some heavy elements' by next to nothing, and Bi's in Bi₂Se₃ by over half."], "caution": "Some of these results are doubtful; see the notes after them.", "structure": {"cell": {"a": 12.157, "b": 5.667, "c": 8.36, "beta": 128.54}, "sites": [["Ba", "4i", 0.2564, 0, 0.8127], ["Pt", "4i", 0.2532, 0, 0.3792], ["Pt", "8j", 0.0326, 0.2448, 0.3049], ["In", "2a", 0, 0, 0], ["Si", "2d", 0, 0.5, 0.5]], "relaxed_in": "r²SCAN", "starting_structure": "a calculated one from the Alexandria database"}, "values": {"sites": {"Ba": {"Vzz_1e21_V_per_m2": 3.44, "asymmetry": 0.36, "isotope": "137Ba", "quadrupole_coupling_size_MHz": 19.6, "highest_NQR_line_MHz": 10.0}, "Pt1": {"Vzz_1e21_V_per_m2": -22.5, "asymmetry": 0.22, "Vzz_axis": "at 22° to its shortest bond (to Si)"}, "Pt2": {"Vzz_1e21_V_per_m2": -23.8, "asymmetry": 0.31, "Vzz_axis": "at 30° to its shortest bond (to Si)"}, "In": {"Vzz_1e21_V_per_m2": -22.0, "asymmetry": 0.3, "isotope": "115In", "quadrupole_coupling_size_MHz": 411, "highest_NQR_line_MHz": 68.0}, "Si": {"Vzz_1e21_V_per_m2": -3.86, "asymmetry": 0.55}}}, "ground_state": {"method": "r²SCAN", "program": "dft", "energy_above_hull_meV_per_atom": 61, "magnetic_order": "none"}, "notes_on_the_results": {"notes": ["By Löwdin's projections in the DFT code, Pt1's d orbitals hold 9.10 electrons, and dxy + dx²−y² − (dxz + dyz)/2 − dz² is +0.20, with z along the axis of Vzz; Pt2's d orbitals hold 9.10 electrons, and dxy + dx²−y² − (dxz + dyz)/2 − dz² is +0.18, with z along the axis of Vzz. These counts move charge from anions to cations, so they compare only between sites with like neighbours, and to about 0.03 electron. A positive imbalance makes Vzz more positive, but uneven p orbitals, which aren't counted, often outweigh it.", "The gradient at Pt1 and Pt2 is what is left of large parts that cancel.", "At Ba, In and Si, a coarser mesh of k-points may change the gradient by up to a quarter, or by 0.04 × 10²¹ V/m² where it is small.", "We haven't compared a gradient at Pt1 and Pt2 with measurement, so the known error doesn't cover it."]}, "run_times": {"this_property": ["r²SCAN single point with electric field gradients (10 atoms, 1,792 k-points): 85 s on 16 vCPUs (Intel Xeon).", "r²SCAN single point with electric field gradients on a coarser k-mesh as a check (10 atoms, 864 k-points): 1.9 min on 4 vCPUs (Intel Xeon).", "r²SCAN single point (10 atoms, 400 k-points): 20 s on 16 vCPUs (AMD EPYC).", "Together these used 36 vCPU-minutes."]}}